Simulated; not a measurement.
{"formula": "MgMn2Pd5", "space_group": "I4/mmm", "property": "optical response and colour of a metal", "method": {"name": "r²SCAN", "program": "dft", "known_error": "In our tests on 21 metals, its reflectance near 633 nm missed the measured one by 4 percentage points in the median, but by 19 to 28 in copper, TiN and AuAl₂, and in an earlier test by 38 in VN."}, "notes": ["The spectrum is that of independent particles, without local fields or spin–orbit coupling. The free electrons' damping isn't calculated, but taken as 0.1 eV. The transitions between bands are smeared by 0.1 eV, and their lifetimes, which would smooth peaks and dips, are left out.", "A reflectance is a flat surface's at normal incidence, and the colour is that of its mirror reflection in daylight. They and ε are means over polarisations. The film is free-standing and has that mean ε, and the sunlight is AM1.5G. The sphere is far smaller than the wavelength, and a value for a range is a mean over photon energy.", "These are the figures of the magnetic order that is given, and can change much with that order. The plasma energy and colour can be far off if the moments are false.", "The lowest plasmon is taken as the first energy at which ε₁ rises through zero with an ε₂ under 2, or under 5 if that zero is sharp.", "The remaining notes are on the crystal's structure and ground state.", "r²SCAN can give a metal moments that are too large, or that the real one lacks, and can choose the wrong order."], "structure": {"cell": {"a": 4.069, "c": 14.515}, "sites": [["Mg", "2a", 0, 0, 0], ["Mn", "4e", 0, 0, 0.2494], ["Pd", "2b", 0, 0, 0.5], ["Pd", "8g", 0, 0.5, 0.1312]], "relaxed_in": "r²SCAN", "starting_structure": "a calculated one from the Alexandria database"}, "values": {"unscreened_plasma_energy_of_free_electrons_eV": 3.51, "polarisation_of_plasmon_and_onset": "none, as they are those of the mean ε", "lowest_plasmon_eV": null, "interband_onset_eV": null, "reflectance_percent": {"450 nm": 62, "550 nm": 63, "633 nm": 62, "650 nm": 63}, "permittivity_at_633_nm": {"ε1": -5.6, "ε2": 30}, "interband_ε2": {"0.5 eV": 67, "0.75 eV": 57, "1 eV": 29, "1.25 eV": 35, "1.5 eV": 34, "2 eV": 28, "3 eV": 12, "5 eV": 5.0}, "plasmonic_quality_−ε1/ε2_at_633_nm": 0.19, "colour_CIELAB": {"L*": 83, "a*": 0, "b*": 0, "C*": 1}, "sunlight_absorbed_by_an_opaque_piece_percent": 38, "daylight_through_a_10_nm_film_percent": 17, "width_of_hyperbolic_range_eV": 0.0, "absorption_of_a_small_sphere_in_water_um2_per_um3": {"400 to 700 nm": 14, "700 to 1350 nm": 4.0}, "mean_interband_ε2_from_800_to_2500_nm": 44}, "ground_state": {"method": "r²SCAN", "program": "dft", "energy_above_hull_meV_per_atom": 7, "magnetic_order": "antiferromagnetic"}, "notes_on_the_results": {"notes": ["The free electrons' plasma energy is 3.51 eV (3.5 across c and 3.6 along c). The mean ε₁ first rises through zero at 0.37 eV, but with an ε₂ of 68 that is too damped to count as a plasmon. The mean ε has no plasmon up to 24 eV.", "Up to 8 eV, the mean ε₂ of the transitions between bands has a local peak of 76 at 0.6 eV. It is already over 1 at 0.3 eV, the lowest energy that is looked at, so no onset is given.", "At 633 nm, by axis, ε is −8.6 + 34i across c and 0.29 + 22i along c. Depending on the polarisation, it reflects 66% across c and 55% along c, a contrast of 12 points by the unrounded values.", "The absorption of a small sphere of it in water has no strong, clear peak between 0.5 and 5 eV, but rises to 102 μm² per μm³ by 5 eV. The sphere's plasmon needs ε₁ near −3.5 and a small ε₂.", "From 1.35 eV to 1.81 eV, ε₁ is negative for one polarisation and positive for another, and that is the widest of several such stretches. But to count as hyperbolic it has to be larger in size than ε₂ in both, and no such range is 0.05 eV wide. Within that stretch it comes nearest at 1.57 eV, where ε is 9.1 + 34i across c and −8.0 + 30i along c."]}, "run_times": {"this_property": ["r²SCAN single point with independent-particle optics (8 atoms, 800 k-points, 400-point k-mesh for the optics, 139 bands, k·p interpolation between the k-points, spin-polarised): 4.0 min on 4 vCPUs (AMD EPYC)."]}}